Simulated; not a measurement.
{"series": "Al(CH3)3* + TiCl4* → Al(CH3)3Cl* + TiCl3*, on the clean faces of conductors", "what_changes": "the face", "about": "These values are gathered from the members' own records, and the series may have further members that aren't given here. A pair of members is compared in the methods that have both. The methods disagree on it if two put it in opposite orders, each by more than any stated margin, and it's otherwise too close to tell if one is within that margin. Signs are counted likewise. A percentage is null where the mean size is within the margin. Agreement between methods doesn't show that they're right.", "quantities": [{"quantity": "the reaction's energy, in eV", "methods_and_checks": ["Plane-wave PAW DFT. rev-vdW-DF2 made the structures and vibrations, from starts that learned potentials proposed, and r²SCAN+rVV10, optB88-vdW and RPBE are single points on those structures. optB88-vdW is close kin to rev-vdW-DF2, so their agreement shows little, and RPBE has no dispersion, so it binds large fragments too weakly. A star marks what is adsorbed. Each fragment is alone in its cell on a clean face, where a film that grows is crowded and rough. Energies are electronic, with no zero-point energy unless they say so. Against 9 binding energies of H, O and small molecules on Ru, Rh and Ir, derived from measurements, the mean absolute error was 0.33 eV (29% of the mean size) in rev-vdW-DF2, 0.49 (43%) in r²SCAN+rVV10, 0.33 (29%) in optB88-vdW and 0.29 (25%) in RPBE. In rev-vdW-DF2, all of them were too strong. RPBE's error is mostly that of NH₃ and two alkanes, which it binds too weakly or not at all. In rev-vdW-DF2, 7 differences between them of over 0.2 eV (0.61 on average) were 25% off, and 100% had the right sign. So rev-vdW-DF2 missed our pass mark (0.2 eV and 25%, with differences under 50% off and 85% right in sign). Trends between faces are barely tested. No measured case had a halogen, a precursor or a large ligand, or was on Mo or a compound. In all 26 whole reactions that were checked against tabulated enthalpies (of metal halides, carbonyls and RuO₄), all four methods put the way from the gaseous precursor to the film too far uphill, by a mean 1.6 to 1.9 eV a molecule (47% to 57% of the mean size). Their spread doesn't show this error, and how it's shared among the steps is unknown."], "members": [{"member": "Al₃Ti(110)", "note": "TiCl3* has a moment in r²SCAN+rVV10 that differs from rev-vdW-DF2's by over 2 μB, so that energy may include the slab's own magnetism.", "rev-vdW-DF2": 0.67, "r²SCAN+rVV10": 0.68, "optB88-vdW": 0.54, "RPBE": 0.28}, {"member": "γ-TiAl(110)", "note": "TiCl3* has a moment, but r²SCAN+rVV10 would make the whole slab a magnet. So that method ran without spin, and its energy includes rev-vdW-DF2's change with spin, of -0.01 eV. TiCl3* has a moment in RPBE that differs from rev-vdW-DF2's by over 2 μB, so that energy may include the slab's own magnetism.", "rev-vdW-DF2": 0.69, "r²SCAN+rVV10": 0.87, "optB88-vdW": 0.58, "RPBE": 0.26}], "agreement": {"margin": 0.05, "all methods but RPBE": {"on_each_member's_sign": {"agree": 2, "disagree": 0}, "on_each_pair's_order": {"agree": 0, "disagree": 0, "too_close_to_tell": 1}}, "all methods": {"on_each_member's_sign": {"agree": 2, "disagree": 0}, "on_each_pair's_order": {"agree": 0, "disagree": 0, "too_close_to_tell": 1}}, "r²SCAN+rVV10 against rev-vdW-DF2": {"on_each_member's_sign": {"agree": 2, "disagree": 0}, "on_each_pair's_order": {"agree": 0, "disagree": 0, "too_close_to_tell": 1}, "mean_difference": 0.095, "mean_absolute_difference_as_percent_of_the_mean_size": 14.0, "mean_absolute_difference_in_changes_between_members_as_percent_of_their_mean_size": null}, "optB88-vdW against rev-vdW-DF2": {"on_each_member's_sign": {"agree": 2, "disagree": 0}, "on_each_pair's_order": {"agree": 0, "disagree": 0, "too_close_to_tell": 1}, "mean_difference": -0.12, "mean_absolute_difference_as_percent_of_the_mean_size": 17.6, "mean_absolute_difference_in_changes_between_members_as_percent_of_their_mean_size": null}, "RPBE against rev-vdW-DF2": {"on_each_member's_sign": {"agree": 2, "disagree": 0}, "on_each_pair's_order": {"agree": 0, "disagree": 0, "too_close_to_tell": 1}, "mean_difference": -0.41, "mean_absolute_difference_as_percent_of_the_mean_size": 60.3, "mean_absolute_difference_in_changes_between_members_as_percent_of_their_mean_size": null}}}, {"quantity": "the barrier, as the rise from the reactants to the highest of them, the top and the products, in eV", "methods_and_checks": ["Plane-wave PAW DFT. rev-vdW-DF2 made the structures and vibrations, from starts that learned potentials proposed, and r²SCAN+rVV10, optB88-vdW and RPBE are single points on those structures. optB88-vdW is close kin to rev-vdW-DF2, so their agreement shows little, and RPBE has no dispersion, so it binds large fragments too weakly. A star marks what is adsorbed. Each fragment is alone in its cell on a clean face, where a film that grows is crowded and rough. Energies are electronic, with no zero-point energy unless they say so. Against 15 barriers of small molecules on Ru, Rh, Ir and NiAl, derived from measurements (three are those of functionals that match molecular beams, one of them RPBE), the mean absolute error was 0.41 eV (46% of the mean size) in rev-vdW-DF2, 0.50 (55%) in r²SCAN+rVV10, 0.35 (39%) in optB88-vdW and 0.16 (18%) in RPBE. On average rev-vdW-DF2 put the 7 from the gas 0.56 eV (77%) too low, the 5 splittings on the surface 0.29 eV (31%) too low and the 3 recombinations 0.28 eV (22%) too high. In rev-vdW-DF2, 29 differences between them of over 0.2 eV (0.87 on average) were 58% off, and 86% had the right sign. So rev-vdW-DF2 missed our pass mark (0.2 eV and 25%, with differences under 50% off and 85% right in sign). RPBE met it. Trends between faces are barely tested. No measured case had a halogen, a precursor or a large ligand, or was on Mo or a silicide. In all 26 whole reactions that were checked against tabulated enthalpies (of metal halides, carbonyls and RuO₄), all four methods put the way from the gaseous precursor to the film too far uphill, by a mean 1.6 to 1.9 eV a molecule (47% to 57% of the mean size). Their spread doesn't show this error, and how it's shared among the steps is unknown."], "members": [{"member": "Al₃Ti(110)", "note": "Further bonds part past its top. TiCl3* has a moment in r²SCAN+rVV10 that differs from rev-vdW-DF2's by over 2 μB, so that energy may include the slab's own magnetism.", "r²SCAN+rVV10": 1.46, "optB88-vdW": 1.34, "RPBE": 1.44}, {"member": "γ-TiAl(110)", "note": "On the lowest proposed path DFT couldn't converge this step's saddle, so the barrier is only an estimate, which may be too high or too low. Further bonds part past its top. TiCl3* has a moment, but r²SCAN+rVV10 would make the whole slab a magnet. So that method ran without spin, and its energy includes rev-vdW-DF2's change with spin, of -0.01 eV. TiCl3* has a moment in RPBE that differs from rev-vdW-DF2's by over 2 μB, so that energy may include the slab's own magnetism.", "rev-vdW-DF2": 1.31, "r²SCAN+rVV10": 1.48, "optB88-vdW": 1.32, "RPBE": 1.74}]}]}